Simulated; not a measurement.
{"series": "Core levels of the products of the adsorption of GaEt3 on the bare (100) faces of group IV", "what_changes": "the crystal", "about": "These values are gathered from the members' own records, and the series may have further members that aren't given here. A pair of members is compared in the methods that have both. The methods disagree on it if two put it in opposite orders, each by more than any stated margin, and it's otherwise too close to tell if one is within that margin. Signs are counted likewise. A percentage is null where the mean size is within the margin. Agreement between methods doesn't show that they're right.", "quantities": [{"quantity": "Ga 2p3/2 binding energy from the clean face's vacuum level, in eV", "methods_and_checks": ["Plane-wave PAW DFT in VASP 6.6.1, as the difference of total energies with and without a core hole, corrected on a surface for the hole's periodic images. Each functional takes the same structure, which r²SCAN+rVV10 in our DFT code relaxed, mostly from a learned potential's proposal. Each element's binding energies are tied to one measured line, so the functionals' agreement on their size shows little, and it's their changes between members that test them. The runs have a frozen core, and on our test molecules r²SCAN's 2p shifts of Al, Si, P and S were on average 6 to 7% larger than all-electron PySCF's, by up to 0.6 eV, and some metals' were off by as large a share or more. A small shift whose initial- and final-state parts nearly cancel can be off by a larger one. A member with unlike atoms of an element gives the sort that its note names. Unless the quantity names an element, that atom can be of another element from one member to the next, as the one that binds comes first. Outside metals each face has its own zero, its vacuum level, so a change of binding energy between faces includes that of their potentials, and spectra wouldn't show it as it stands. Members can differ in their site and coverage, and their own records have the known errors."], "members": [{"member": "bare Si(100), with buckled dimers (p(2×2))", "note": "2p3/2 of Ga in C4H10Ga, bonded to 2 C, and to Si of the surface; its sort is unchecked against measurements", "r²SCAN": 1121.85, "HSE06": 1121.87, "PBEsol": 1121.7}, {"member": "bare Si₀.₅Ge₀.₅(100), with buckled dimers (p(2×2))", "note": "2p3/2 of Ga in C4H10Ga, bonded to 2 C, and to Ge of the surface; its sort is unchecked against measurements", "r²SCAN": 1121.92, "HSE06": 1121.93, "PBEsol": 1121.72}, {"member": "bare Ge(100), with buckled dimers (p(2×2))", "note": "2p3/2 of Ga in C4H10Ga, bonded to 2 C, and to 2 Ge of the surface; its sort is unchecked against measurements", "r²SCAN": 1120.96, "HSE06": 1120.93, "PBEsol": 1120.86}], "agreement": {"margin": 0.1, "all methods": {"on_each_member's_sign": {"agree": 3, "disagree": 0}, "on_each_pair's_order": {"agree": 2, "disagree": 0, "too_close_to_tell": 1}}, "HSE06 against r²SCAN": {"on_each_member's_sign": {"agree": 3, "disagree": 0}, "on_each_pair's_order": {"agree": 2, "disagree": 0, "too_close_to_tell": 1}, "mean_difference": 0.0, "mean_absolute_difference_as_percent_of_the_mean_size": 0.0, "mean_absolute_difference_in_changes_between_members_as_percent_of_their_mean_size": 5.2}, "PBEsol against r²SCAN": {"on_each_member's_sign": {"agree": 3, "disagree": 0}, "on_each_pair's_order": {"agree": 2, "disagree": 0, "too_close_to_tell": 1}, "mean_difference": -0.15, "mean_absolute_difference_as_percent_of_the_mean_size": 0.0, "mean_absolute_difference_in_changes_between_members_as_percent_of_their_mean_size": 10.4}}}, {"quantity": "shift from free GaEt3's Ga bonded to 3 C, in eV", "methods_and_checks": ["Plane-wave PAW DFT in VASP 6.6.1, as the difference of total energies with and without a core hole, corrected on a surface for the hole's periodic images. Each functional takes the same structure, which r²SCAN+rVV10 in our DFT code relaxed, mostly from a learned potential's proposal. Each element's binding energies are tied to one measured line, so the functionals' agreement on their size shows little, and it's their changes between members that test them. The runs have a frozen core, and on our test molecules r²SCAN's 2p shifts of Al, Si, P and S were on average 6 to 7% larger than all-electron PySCF's, by up to 0.6 eV, and some metals' were off by as large a share or more. A small shift whose initial- and final-state parts nearly cancel can be off by a larger one. A member with unlike atoms of an element gives the sort that its note names. Unless the quantity names an element, that atom can be of another element from one member to the next, as the one that binds comes first. Outside metals each face has its own zero, its vacuum level, so a change of binding energy between faces includes that of their potentials, and spectra wouldn't show it as it stands. Members can differ in their site and coverage, and their own records have the known errors."], "members": [{"member": "bare Si(100), with buckled dimers (p(2×2))", "note": "2p3/2 of Ga in C4H10Ga, bonded to 2 C, and to Si of the surface; counted from free GaEt3's Ga bonded to 3 C; its sort is unchecked against measurements", "r²SCAN": -0.91, "HSE06": -0.89, "PBEsol": -0.97}, {"member": "bare Si₀.₅Ge₀.₅(100), with buckled dimers (p(2×2))", "note": "2p3/2 of Ga in C4H10Ga, bonded to 2 C, and to Ge of the surface; counted from free GaEt3's Ga bonded to 3 C; its sort is unchecked against measurements", "r²SCAN": -0.84, "HSE06": -0.84, "PBEsol": -0.95}, {"member": "bare Ge(100), with buckled dimers (p(2×2))", "note": "2p3/2 of Ga in C4H10Ga, bonded to 2 C, and to 2 Ge of the surface; counted from free GaEt3's Ga bonded to 3 C; its sort is unchecked against measurements", "r²SCAN": -1.8, "HSE06": -1.83, "PBEsol": -1.8}], "agreement": {"margin": 0.1, "all methods": {"on_each_member's_sign": {"agree": 3, "disagree": 0}, "on_each_pair's_order": {"agree": 2, "disagree": 0, "too_close_to_tell": 1}}, "HSE06 against r²SCAN": {"on_each_member's_sign": {"agree": 3, "disagree": 0}, "on_each_pair's_order": {"agree": 2, "disagree": 0, "too_close_to_tell": 1}, "mean_difference": -0.00333, "mean_absolute_difference_as_percent_of_the_mean_size": 1.4, "mean_absolute_difference_in_changes_between_members_as_percent_of_their_mean_size": 5.2}, "PBEsol against r²SCAN": {"on_each_member's_sign": {"agree": 3, "disagree": 0}, "on_each_pair's_order": {"agree": 2, "disagree": 0, "too_close_to_tell": 1}, "mean_difference": -0.0567, "mean_absolute_difference_as_percent_of_the_mean_size": 4.8, "mean_absolute_difference_in_changes_between_members_as_percent_of_their_mean_size": 11.5}}}, {"quantity": "C 1s binding energy from the clean face's vacuum level, in eV", "methods_and_checks": ["Plane-wave PAW DFT in VASP 6.6.1, as the difference of total energies with and without a core hole, corrected on a surface for the hole's periodic images. Each functional takes the same structure, which r²SCAN+rVV10 in our DFT code relaxed, mostly from a learned potential's proposal. Each element's binding energies are tied to one measured line, so the functionals' agreement on their size shows little, and it's their changes between members that test them. The runs have a frozen core, and on our test molecules r²SCAN's 2p shifts of Al, Si, P and S were on average 6 to 7% larger than all-electron PySCF's, by up to 0.6 eV, and some metals' were off by as large a share or more. A small shift whose initial- and final-state parts nearly cancel can be off by a larger one. A member with unlike atoms of an element gives the sort that its note names. Unless the quantity names an element, that atom can be of another element from one member to the next, as the one that binds comes first. Outside metals each face has its own zero, its vacuum level, so a change of binding energy between faces includes that of their potentials, and spectra wouldn't show it as it stands. Members can differ in their site and coverage, and their own records have the known errors."], "members": [{"member": "bare Si(100), with buckled dimers (p(2×2))", "note": "1s of C in C2H5, bonded to 2 H and C, and to Si of the surface; its sort is unchecked against measurements", "r²SCAN": 289.21, "HSE06": 289.23, "PBEsol": 289.22}, {"member": "bare Si₀.₅Ge₀.₅(100), with buckled dimers (p(2×2))", "note": "1s of C in C2H5, bonded to 2 H and C, and to Si of the surface; its sort is unchecked against measurements", "r²SCAN": 288.86, "HSE06": 288.84, "PBEsol": 288.88}, {"member": "bare Ge(100), with buckled dimers (p(2×2))", "note": "1s of C in C2H5, bonded to 2 H and C, and to Ge of the surface; its sort is unchecked against measurements", "r²SCAN": 288.74, "HSE06": 288.73, "PBEsol": 288.77}], "agreement": {"margin": 0.1, "all methods": {"on_each_member's_sign": {"agree": 3, "disagree": 0}, "on_each_pair's_order": {"agree": 3, "disagree": 0}}, "HSE06 against r²SCAN": {"on_each_member's_sign": {"agree": 3, "disagree": 0}, "on_each_pair's_order": {"agree": 3, "disagree": 0}, "mean_difference": -0.00333, "mean_absolute_difference_as_percent_of_the_mean_size": 0.0, "mean_absolute_difference_in_changes_between_members_as_percent_of_their_mean_size": 8.5}, "PBEsol against r²SCAN": {"on_each_member's_sign": {"agree": 3, "disagree": 0}, "on_each_pair's_order": {"agree": 3, "disagree": 0}, "mean_difference": 0.02, "mean_absolute_difference_as_percent_of_the_mean_size": 0.0, "mean_absolute_difference_in_changes_between_members_as_percent_of_their_mean_size": 4.3}}}, {"quantity": "shift from free GaEt3's C bonded to 2 H, C and Ga, in eV", "methods_and_checks": ["Plane-wave PAW DFT in VASP 6.6.1, as the difference of total energies with and without a core hole, corrected on a surface for the hole's periodic images. Each functional takes the same structure, which r²SCAN+rVV10 in our DFT code relaxed, mostly from a learned potential's proposal. Each element's binding energies are tied to one measured line, so the functionals' agreement on their size shows little, and it's their changes between members that test them. The runs have a frozen core, and on our test molecules r²SCAN's 2p shifts of Al, Si, P and S were on average 6 to 7% larger than all-electron PySCF's, by up to 0.6 eV, and some metals' were off by as large a share or more. A small shift whose initial- and final-state parts nearly cancel can be off by a larger one. A member with unlike atoms of an element gives the sort that its note names. Unless the quantity names an element, that atom can be of another element from one member to the next, as the one that binds comes first. Outside metals each face has its own zero, its vacuum level, so a change of binding energy between faces includes that of their potentials, and spectra wouldn't show it as it stands. Members can differ in their site and coverage, and their own records have the known errors."], "members": [{"member": "bare Si(100), with buckled dimers (p(2×2))", "note": "1s of C in C2H5, bonded to 2 H and C, and to Si of the surface; counted from free GaEt3's C bonded to 2 H, C and Ga; its sort is unchecked against measurements", "r²SCAN": -0.27, "HSE06": -0.29, "PBEsol": -0.39}, {"member": "bare Si₀.₅Ge₀.₅(100), with buckled dimers (p(2×2))", "note": "1s of C in C2H5, bonded to 2 H and C, and to Si of the surface; counted from free GaEt3's C bonded to 2 H, C and Ga; its sort is unchecked against measurements", "r²SCAN": -0.63, "HSE06": -0.67, "PBEsol": -0.73}, {"member": "bare Ge(100), with buckled dimers (p(2×2))", "note": "1s of C in C2H5, bonded to 2 H and C, and to Ge of the surface; counted from free GaEt3's C bonded to 2 H, C and Ga; its sort is unchecked against measurements", "r²SCAN": -0.74, "HSE06": -0.79, "PBEsol": -0.83}], "agreement": {"margin": 0.1, "all methods": {"on_each_member's_sign": {"agree": 3, "disagree": 0}, "on_each_pair's_order": {"agree": 2, "disagree": 0, "too_close_to_tell": 1}}, "HSE06 against r²SCAN": {"on_each_member's_sign": {"agree": 3, "disagree": 0}, "on_each_pair's_order": {"agree": 3, "disagree": 0}, "mean_difference": -0.0367, "mean_absolute_difference_as_percent_of_the_mean_size": 6.7, "mean_absolute_difference_in_changes_between_members_as_percent_of_their_mean_size": 6.4}, "PBEsol against r²SCAN": {"on_each_member's_sign": {"agree": 3, "disagree": 0}, "on_each_pair's_order": {"agree": 2, "disagree": 0, "too_close_to_tell": 1}, "mean_difference": -0.103, "mean_absolute_difference_as_percent_of_the_mean_size": 18.9, "mean_absolute_difference_in_changes_between_members_as_percent_of_their_mean_size": 6.4}}}, {"quantity": "shift from free GaEt3's C bonded to 3 H and C, in eV", "methods_and_checks": ["Plane-wave PAW DFT in VASP 6.6.1, as the difference of total energies with and without a core hole, corrected on a surface for the hole's periodic images. Each functional takes the same structure, which r²SCAN+rVV10 in our DFT code relaxed, mostly from a learned potential's proposal. Each element's binding energies are tied to one measured line, so the functionals' agreement on their size shows little, and it's their changes between members that test them. The runs have a frozen core, and on our test molecules r²SCAN's 2p shifts of Al, Si, P and S were on average 6 to 7% larger than all-electron PySCF's, by up to 0.6 eV, and some metals' were off by as large a share or more. A small shift whose initial- and final-state parts nearly cancel can be off by a larger one. A member with unlike atoms of an element gives the sort that its note names. Unless the quantity names an element, that atom can be of another element from one member to the next, as the one that binds comes first. Outside metals each face has its own zero, its vacuum level, so a change of binding energy between faces includes that of their potentials, and spectra wouldn't show it as it stands. Members can differ in their site and coverage, and their own records have the known errors."], "members": [{"member": "bare Si(100), with buckled dimers (p(2×2))", "note": "1s of C in C2H5, bonded to 3 H and C; counted from free GaEt3's C bonded to 3 H and C; its sort is unchecked against measurements", "r²SCAN": -0.54, "HSE06": -0.55, "PBEsol": -0.66}, {"member": "bare Si₀.₅Ge₀.₅(100), with buckled dimers (p(2×2))", "note": "1s of C in C2H5, bonded to 3 H and C; counted from free GaEt3's C bonded to 3 H and C; its sort is unchecked against measurements", "r²SCAN": -0.93, "HSE06": -0.97, "PBEsol": -1.01}, {"member": "bare Ge(100), with buckled dimers (p(2×2))", "note": "1s of C in C2H5, bonded to 3 H and C; counted from free GaEt3's C bonded to 3 H and C; its sort is unchecked against measurements", "r²SCAN": -0.95, "HSE06": -0.97, "PBEsol": -1.05}], "agreement": {"margin": 0.1, "all methods": {"on_each_member's_sign": {"agree": 3, "disagree": 0}, "on_each_pair's_order": {"agree": 2, "disagree": 0, "too_close_to_tell": 1}}, "HSE06 against r²SCAN": {"on_each_member's_sign": {"agree": 3, "disagree": 0}, "on_each_pair's_order": {"agree": 2, "disagree": 0, "too_close_to_tell": 1}, "mean_difference": -0.0233, "mean_absolute_difference_as_percent_of_the_mean_size": 2.9, "mean_absolute_difference_in_changes_between_members_as_percent_of_their_mean_size": 7.3}, "PBEsol against r²SCAN": {"on_each_member's_sign": {"agree": 3, "disagree": 0}, "on_each_pair's_order": {"agree": 2, "disagree": 0, "too_close_to_tell": 1}, "mean_difference": -0.1, "mean_absolute_difference_as_percent_of_the_mean_size": 12.4, "mean_absolute_difference_in_changes_between_members_as_percent_of_their_mean_size": 9.8}}}, {"quantity": "shift from the substrate's own line, of a surface atom that the species has changed, in eV", "methods_and_checks": ["Plane-wave PAW DFT in VASP 6.6.1, as the difference of total energies with and without a core hole, corrected on a surface for the hole's periodic images. Each functional takes the same structure, which r²SCAN+rVV10 in our DFT code relaxed, mostly from a learned potential's proposal. Each element's binding energies are tied to one measured line, so the functionals' agreement on their size shows little, and it's their changes between members that test them. The runs have a frozen core, and on our test molecules r²SCAN's 2p shifts of Al, Si, P and S were on average 6 to 7% larger than all-electron PySCF's, by up to 0.6 eV, and some metals' were off by as large a share or more. A small shift whose initial- and final-state parts nearly cancel can be off by a larger one. A member with unlike atoms of an element gives the sort that its note names. Unless the quantity names an element, that atom can be of another element from one member to the next, as the one that binds comes first. Outside metals each face has its own zero, its vacuum level, so a change of binding energy between faces includes that of their potentials, and spectra wouldn't show it as it stands. Members can differ in their site and coverage, and their own records have the known errors."], "members": [{"member": "bare Si(100), with buckled dimers (p(2×2))", "note": "2p3/2 of surface Si bonded to 3 Si, and to C of the species; its sort is unchecked against measurements", "r²SCAN": 0.36, "HSE06": 0.38, "PBEsol": 0.31}, {"member": "bare Si₀.₅Ge₀.₅(100), with buckled dimers (p(2×2))", "note": "3d5/2 of surface Ge bonded to 3 Si, and to Ga of the species; its sort is unchecked against measurements", "r²SCAN": -0.12, "HSE06": -0.09, "PBEsol": -0.11}, {"member": "bare Ge(100), with buckled dimers (p(2×2))", "note": "3d5/2 of surface Ge bonded to 3 Ge, and to C of the species; its sort is unchecked against measurements", "r²SCAN": -0.02, "HSE06": 0.01, "PBEsol": -0.03}], "agreement": {"margin": 0.1, "all methods": {"on_each_member's_sign": {"agree": 1, "disagree": 0, "too_close_to_tell": 2}, "on_each_pair's_order": {"agree": 2, "disagree": 0, "too_close_to_tell": 1}}, "HSE06 against r²SCAN": {"on_each_member's_sign": {"agree": 1, "disagree": 0, "too_close_to_tell": 2}, "on_each_pair's_order": {"agree": 2, "disagree": 0, "too_close_to_tell": 1}, "mean_difference": 0.0267, "mean_absolute_difference_as_percent_of_the_mean_size": 16.0, "mean_absolute_difference_in_changes_between_members_as_percent_of_their_mean_size": 2.1}, "PBEsol against r²SCAN": {"on_each_member's_sign": {"agree": 2, "disagree": 0, "too_close_to_tell": 1}, "on_each_pair's_order": {"agree": 2, "disagree": 0, "too_close_to_tell": 1}, "mean_difference": -0.0167, "mean_absolute_difference_as_percent_of_the_mean_size": 14.0, "mean_absolute_difference_in_changes_between_members_as_percent_of_their_mean_size": 12.5}}}]}